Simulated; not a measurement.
{"formula": "SrZn2As2", "space_group": "I4/mmm", "property": "band gap", "method": {"name": "HSE06, without phonons or spin–orbit coupling, but for the values that name the coupling", "program": "dft", "known_error": "In our tests on 27 semiconductors to which it gave under 1 eV, HSE06 missed the measured gap by 0.2 eV on average."}, "notes": ["Coordinates of k are in the reciprocal axes of the conventional cell."], "structure": {"cell": {"a": 4.029, "c": 13.391}, "sites": [["Sr", "2a", 0, 0, 0], ["Zn", "4d", 0, 0.5, 0.25], ["As", "4e", 0, 0, 0.3671]], "relaxed_in": "r²SCAN", "starting_structure": "a calculated one from the Open Quantum Materials Database"}, "values": {"band_gap_eV": 0.72, "gap_type": "indirect", "valence_top_at": "Γ", "conduction_bottom_at": "zone-boundary point k = (0, 0, 1)", "least_direct_gap_eV": 1.17, "least_direct_gap_at": "zone-boundary point k = (0, 0, 1)", "band_gap_with_spin_orbit_eV": 0.68}, "ground_state": {"method": "r²SCAN", "program": "dft", "energy_above_hull_meV_per_atom": 78, "band_gap_eV": 0.42, "magnetic_order": "none"}, "notes_on_the_results": {"notes": ["The gap with spin–orbit coupling is HSE06's, less the 0.04 eV that the coupling takes from the gap in r²SCAN on this structure.", "The remaining notes are on the crystal's structure and ground state.", "The crystal lies 78 meV per atom above another structure of this formula, one from the Materials Project in space group P-3m1."]}, "run_times": {"this_property": ["HSE06 single point with band energies (5 atoms, 147 k-points, bands at 5 k-points): 12 s on 16 vCPUs (Intel Xeon).", "r²SCAN+SOC single point with band energies (5 atoms, 147 k-points, with a search for the band edges over many further k-points): 8 s on 16 vCPUs (AMD EPYC).", "Together these used 5.3 vCPU-minutes.", "Of these, the runs added for a study of the band edges with spin–orbit coupling (methods run: r²SCAN+SOC) used 2.1 vCPU-minutes.", "A calculation may also rest on runs that weren't added for it."]}}